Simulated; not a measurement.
{"reaction": "PH2(vinyl) → PH3 + C2H2", "what": "β-Hydride elimination from vinyl in vinylphosphine, in the gas", "ligands": {"vinyl": "vinyl"}, "about": "Each species is calculated as one uncharged molecule in vacuum, in its lowest form found, whatever its form in a real solid, liquid or vapour. Molecules are chosen to fill series, and some have never been made.", "series": ["β-Hydride elimination from vinyl in MH2(vinyl), in the gas", "β-Hydride elimination from X in PH2X, in the gas"], "method": {"program": "The DFT code, in Gaussian basis sets, with all electrons and scalar relativity (X2C).", "structures": "Shapes, conformers and spins were searched with the learned potential OrbMol-v2. The lowest few of each spin were then relaxed in PBE0-D3(BJ), which also gave the harmonic vibrations. That used x2c-TZVPPall on C and H, and the energies' basis on other atoms.", "energies": "Single points on those structures, each with a search for lower electronic states, in x2c-TZVPPall (quadruple zeta from K on) with added diffuse functions, and with no counterpoise correction. Open shells are unrestricted, and so is a singlet where that lowers it. Each species has the spin that is lowest in ωB97M-V, which is the main method. ωB97M(2) is a double hybrid.", "CCSD(T)": "On restricted Hartree–Fock orbitals, in x2c-TZVPPall, plus MP2's change on going to x2c-QZVPPall with added diffuse functions. Hf to Hg instead have cc-pwCVTZ-PP and cc-pwCVQZ-PP, with core potentials. The valence is correlated, with any shells just under it, and the rest is frozen. It isn't extrapolated to a complete basis.", "thermal_terms": "An ideal gas at 1 bar, of rigid rotors with PBE0-D3(BJ)'s unscaled harmonic vibrations. The entropy of modes under about 100 cm⁻¹ is damped by Grimme's formula. Only one conformer counts, so entropies and free energies of floppy molecules are rough. All the methods share these terms, and the spin–orbit shift.", "charges_and_bond_orders": "Intrinsic charges and spin populations come from the DFT code's own form of intrinsic atomic orbitals, and bond orders are Wiberg–Mayer indices in similar orbitals.", "spin_orbit_coupling": "Only degenerate radicals' first-order lowering is counted, from their PBE0 orbitals, or for a free atom from the DFT code's built-in PBE atom."}, "check_against_measurements": "This kind of step is unchecked, as the check had no such case. On 16 measured enthalpies of reductive elimination (of H2, CH4, SiH4 or a halogen, mostly from groups 13 and 14), ωB97M-V is off by a mean of 11 kJ/mol (3.7%), and passes the marks that were set beforehand.", "check_of_the_search": "Of 139 random reactions that were searched again, with 2.5 times the effort and other random starts, 0 of 263 species and 2 of 32 saddles came out over 4 kJ/mol lower. The largest fall in a barrier was 41 kJ/mol (13%). The reaction enthalpies moved by a mean of 0.1 kJ/mol (0.04%). That leaves out 1 whose repeat hadn't ended.", "products_less_reactants": {"enthalpy_at_298_K_kJ_per_mol": {"ωB97M-V": 150.9, "PBE0-D3(BJ)": 172.1, "r²SCAN-D4": 161.4, "ωB97M(2)": 146.8, "CCSD(T)": 144.1}, "agreement": "The 5 values agree on its sign. They span 28 kJ/mol, or 19% of ωB97M-V's.", "its_parts_kJ_per_mol": {"ωB97M-V electronic energy": 168.1, "spin–orbit shift": 0.0, "PBE0-D3(BJ) zero-point energy": -22.9, "heating to 298 K": 5.7}, "PBE0-D3(BJ)_entropy_at_298_K_J_per_mol_K": 129, "ωB97M-V_Gibbs_energy_at_1_bar_kJ_per_mol": {"298 K": 112, "500 K": 85, "700 K": 59}, "D3(BJ)_dispersion's_part_of_PBE0's_value_kJ_per_mol": 6.4}, "barrier": {"path": "One step, in the reactant's spin, in which a hydrogen moves from the ligand's β carbon to the centre, through a four-membered ring. No other mechanism was searched, and one may be faster.", "search": "It's the lowest found in 16 tries with the learned potential OrbMol-v2, refined in PBE0-D3(BJ). It was followed downhill to both sides in PBE0-D3(BJ) too.", "check_against_measurements": "This reaction counts as unchecked, as the check had too few cases like it. A check on 9 measured activation energies (of β-hydride elimination from alkyls of B, Al and Ga, and of the decay of SiH4, Si2H6 and GeH4) missed its marks, as only 5 gave a saddle in PBE0. With ωB97M-V added for such saddles, 9 of the same cases give one, and ωB97M-V is off by a mean of 10 kJ/mol (6.3%), and most on Si2H6, whose saddle lies under its products. Its changes between like molecules are 83% off, and too few are clear for a verdict.", "from_the_separate_reactants_to_the_saddle_without_tunnelling": {"enthalpy_at_298_K_kJ_per_mol": {"ωB97M-V": 324.3, "PBE0-D3(BJ)": 311.1, "r²SCAN-D4": 305.8, "ωB97M(2)": 325.0, "CCSD(T)": 323.9}, "agreement": "The 5 values agree on its sign. They span 19 kJ/mol, or 6% of ωB97M-V's.", "its_parts_kJ_per_mol": {"ωB97M-V electronic energy": 342.2, "spin–orbit shift": 0.0, "PBE0-D3(BJ) zero-point energy": -17.3, "heating to 298 K": -0.6}, "PBE0-D3(BJ)_entropy_at_298_K_J_per_mol_K": -4, "ωB97M-V_Gibbs_energy_at_1_bar_kJ_per_mol": {"298 K": 326, "500 K": 326, "700 K": 327}, "D3(BJ)_dispersion's_part_of_PBE0's_value_kJ_per_mol": -0.5}, "saddle_in_PBE0-D3(BJ)": {"imaginary_wavenumber_cm⁻¹": 989, "breaking": [{"bond": "C–H", "length_Å": 1.907, "order": 0.19}, {"bond": "P–C", "length_Å": 1.748, "order": 1.07}], "forming": [{"bond": "P–H", "length_Å": 1.48, "order": 0.76}], "moving_hydrogen's_intrinsic_charge_e": 0.1, "centre's_intrinsic_charge_e": 0.63, "atoms_Å": "P 0.000 0.000 0.000; H 0.783 1.029 0.589; H -0.117 -0.850 1.134; C -0.407 -0.483 -2.355; C 0.600 -0.715 -1.478; H -1.188 0.334 -0.818; H -0.230 -0.860 -3.373; H 1.564 -1.208 -1.585"}}, "rates": {"method": "Transition-state theory for this one path, with no tunnelling or recrossing. It's capped where the step or its reverse would outrun the collisions of hard spheres 5 Å across. It's the forward rate alone, in the high-pressure limit, so a small molecule at a reactor's pressure can be far slower, and a surface far faster. The rates aren't checked against measurements, and an error of 10 kJ/mol changes one 8-fold at 300 °C. The methods share their entropies, whose error can be tenfold too, and isn't in the spread.", "200 °C": {"log10_of_the_rate_per_s": {"ωB97M-V": -23.0, "PBE0-D3(BJ)": -21.6, "r²SCAN-D4": -21.0, "ωB97M(2)": -23.1, "CCSD(T)": -23.0}, "spread_across_methods_in_powers_of_ten": 2.1, "in_ωB97M-V": {"set_by": "the saddle", "ΔH_kJ_per_mol": 324, "log10_of_the_prefactor_of_exp(−ΔH/RT)_per_s": 12.7}}, "300 °C": {"log10_of_the_rate_per_s": {"ωB97M-V": -16.7, "PBE0-D3(BJ)": -15.5, "r²SCAN-D4": -15.0, "ωB97M(2)": -16.8, "CCSD(T)": -16.7}, "spread_across_methods_in_powers_of_ten": 1.8, "in_ωB97M-V": {"set_by": "the saddle", "ΔH_kJ_per_mol": 324, "log10_of_the_prefactor_of_exp(−ΔH/RT)_per_s": 12.8}}, "400 °C": {"log10_of_the_rate_per_s": {"ωB97M-V": -12.3, "PBE0-D3(BJ)": -11.2, "r²SCAN-D4": -10.8, "ωB97M(2)": -12.3, "CCSD(T)": -12.2}, "spread_across_methods_in_powers_of_ten": 1.5, "in_ωB97M-V": {"set_by": "the saddle", "ΔH_kJ_per_mol": 324, "log10_of_the_prefactor_of_exp(−ΔH/RT)_per_s": 12.9}}}, "species": [{"species": "PH2(vinyl)", "name": "vinylphosphine", "formula": "C2H5P", "spin": "singlet", "starts_relaxed": {"by the learned potential": 32, "by DFT, until clearly higher": 4}, "in_PBE0-D3(BJ)": {"bonds_to_the_centre": [{"ligand": "H", "count": 2, "distances_Å": {"P–H": 1.422}, "bond_order": 0.97, "relaxed_force_constant_N_per_m": 325, "ligand's_intrinsic_charge_e": -0.01}, {"ligand": "vinyl", "count": 1, "distances_Å": {"P–C": 1.823}, "bond_order": 1.01, "relaxed_force_constant_N_per_m": 311, "ligand's_intrinsic_charge_e": -0.17}], "angles_degrees": {"C–P–H": [97], "H–P–H": [92]}, "centre's_charge_e": {"intrinsic": 0.18, "Bader": 1.55}, "dipole_moment_D": 1.1, "highest_filled_level_eV": -7.41, "orbital_gap_eV": 6.91, "zero_point_energy_kJ_per_mol": 157.2, "entropy_at_298_K_J_per_mol_K": 281, "strongest_harmonic_infrared_bands_[cm⁻¹,km/mol]": [[823, 25], [899, 26], [996, 36], [1032, 20], [2384, 109]], "atoms_Å": "P 0.000 0.000 0.000; H -0.980 -0.939 0.426; H -0.464 0.980 0.920; C 2.580 -0.816 0.465; C 1.383 -0.631 1.006; H 3.416 -1.190 1.046; H 2.766 -0.599 -0.582; H 1.225 -0.857 2.056"}}, {"species": "PH3", "name": "phosphine", "formula": "H3P", "spin": "singlet", "starts_relaxed": {"by the learned potential": 16, "by DFT, until clearly higher": 3}, "in_PBE0-D3(BJ)": {"bonds_to_the_centre": [{"ligand": "H", "count": 3, "distances_Å": {"P–H": 1.419}, "bond_order": 1.0, "relaxed_force_constant_N_per_m": 334, "ligand's_intrinsic_charge_e": 0.01}], "angles_degrees": {"H–P–H": [93]}, "centre's_charge_e": {"intrinsic": -0.03, "Bader": 1.5}, "dipole_moment_D": 0.63, "highest_filled_level_eV": -7.89, "orbital_gap_eV": 7.65, "zero_point_energy_kJ_per_mol": 62.8, "entropy_at_298_K_J_per_mol_K": 210, "strongest_harmonic_infrared_bands_[cm⁻¹,km/mol]": [[1002, 17], [1131, 22], [2407, 29], [2418, 100]], "atoms_Å": "P 0.000 0.000 0.000; H 1.240 -0.593 -0.353; H 0.581 1.280 0.195; H 0.134 -0.353 1.368"}}, {"species": "C2H2", "name": "acetylene", "formula": "C2H2", "smiles": "C#C", "spin": "singlet"}], "run_times": ["search over shapes, conformers and spins, with the learned potential OrbMol-v2, 3 runs (4 to 8 atoms): 12 to 20 s each on 4 vCPUs (AMD EPYC).", "PBE0-D3(BJ) relaxations and vibrations, in the DFT code, 3 runs (4 to 8 atoms): 8 to 56 s each on 4 vCPUs (AMD EPYC).", "single points in four functionals, with PBE0's charges and bond orders, in the DFT code, 4 runs (4 to 8 atoms): 10 to 54 s each on 4 vCPUs (AMD EPYC).", "CCSD(T) in a triple-zeta basis, and MP2 in a quadruple-zeta one, in the DFT code, 2 runs (8 atoms): 10 to 16 s each on 8 vCPUs (AMD EPYC).", "CCSD(T) in a triple-zeta basis, and MP2 in a quadruple-zeta one, in the DFT code, 2 runs (4 atoms): 3 to 8 s each on 4 vCPUs (AMD EPYC).", "search for the saddle point, with the learned potential OrbMol-v2 (8 atoms): 99 s on 4 vCPUs (AMD EPYC).", "PBE0-D3(BJ) saddle search and vibrations, in the DFT code (8 atoms): 82 s on 4 vCPUs (AMD EPYC)."]}